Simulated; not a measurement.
{"formula": "La2Rh3Sn", "space_group": "R-3m", "property": "electric field gradients and quadrupole couplings", "method": {"name": "r²SCAN", "program": "dft", "known_error": "In our tests on 74 crystals, 83 quadrupole couplings of various elements lay typically 10% from the measured ones, and within 25% four times in five, though small ones can be far off."}, "notes": ["The gradients are for atoms at rest. Vzz is the tensor's principal value of largest size. A coupling is the size of eQVzz/h, for the isotope's tabulated quadrupole moment Q (Stone, IAEA, INDC(NDS)-0833, 2021).", "Spin–orbit coupling is left out, which can move the gradients at and beside Sn. In our tests it moved some heavy elements' by next to nothing, and Bi's in Bi₂Se₃ by over half."], "caution": "Some of these results are doubtful; see the notes after them.", "values": {"sites": {"La": {"Vzz_1e21_V_per_m2": 8.37, "asymmetry": 0.0, "Vzz_axis": "along c (towards a neighbouring La)", "isotope": "139La", "quadrupole_coupling_size_MHz": 41.7, "highest_NQR_line_MHz": 8.93}, "Rh": {"Vzz_1e21_V_per_m2": 9.04, "asymmetry": 0.56}, "Sn": {"Vzz_1e21_V_per_m2": -6.43, "asymmetry": 0.0}}}, "structure": {"cell": {"a": 5.86, "c": 12.397}, "sites": [["La", "6c", 0, 0, 0.3674], ["Rh", "9d", 0.5, 0, 0.5], ["Sn", "3a", 0, 0, 0]], "relaxed_in": "r²SCAN", "starting_structure": "a calculated one from the Alexandria database"}, "ground_state": {"method": "r²SCAN", "program": "dft", "energy_above_hull_meV_per_atom": 18, "magnetic_order": "none"}, "notes_on_the_results": {"notes": ["At Rh and Sn, a coarser mesh of k-points may change the gradient by up to a quarter, or by 0.04 × 10²¹ V/m² where it is small."]}, "run_times": {"this_property": ["r²SCAN single point with electric field gradients (6 atoms, 15×15×15 k-mesh): 13 s on 16 vCPUs (AMD EPYC).", "r²SCAN single point with electric field gradients (6 atoms, 12×12×12 k-mesh): 24 s on 4 vCPUs (AMD EPYC).", "Together these used 5.1 vCPU-minutes."]}}